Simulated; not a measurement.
{"series": "adsorption of a growth species, as the crystal changes (reaction: As₄(g) → As₄*; face: (111)A-2×2; cover: none)", "what_changes": "the crystal", "about": "These values are gathered from the members' own records, and the series may have further members that aren't given here. A pair of members is compared in the methods that have both. The methods disagree on it if two put it in opposite orders, each by more than any stated margin, and it's otherwise too close to tell if one is within that margin. Signs are counted likewise. A percentage is null where the mean size is within the margin. Agreement between methods doesn't show that they're right.", "quantities": [{"quantity": "the adsorption energy, in eV", "methods_and_checks": ["Plane-wave PAW DFT on slabs in the DFT code, with no zero-point terms. A learned potential proposed the structures, r²SCAN+rVV10 converged them, and any other method is a single point on those. This sort of step hasn't been checked against measurements. Where 17 of our saddles' energies from the gas were set against experiments, mostly for small molecules on silicon and metals, r²SCAN+rVV10 was off by 0.38 eV on average (70% of their mean size), and too low in 16. On the same structures the error was 0.30 eV (55%) in rev-vdW-DF2, 0.28 eV (51%) in RPBE. RPBE has no dispersion term, so can put a state that dispersion binds, as it does a large adsorbed molecule, far too high. The methods' agreement is therefore also counted without it."], "members": [{"member": "GaAs", "r²SCAN+rVV10": -0.63, "HSE06-D3(BJ)": -0.99, "rev-vdW-DF2": -0.59, "RPBE": 0.16, "ωB97M-V": -0.72}, {"member": "InP", "r²SCAN+rVV10": -0.67, "HSE06-D3(BJ)": -0.99, "rev-vdW-DF2": -0.62, "RPBE": 0.13, "ωB97M-V": -0.74}], "agreement": {"margin": 0.03, "all methods but RPBE": {"on_each_member's_sign": {"agree": 2, "disagree": 0}, "on_each_pair's_order": {"agree": 0, "disagree": 0, "too_close_to_tell": 1}}, "all methods": {"on_each_member's_sign": {"agree": 0, "disagree": 2}, "on_each_pair's_order": {"agree": 0, "disagree": 0, "too_close_to_tell": 1}}, "HSE06-D3(BJ) against r²SCAN+rVV10": {"on_each_member's_sign": {"agree": 2, "disagree": 0}, "on_each_pair's_order": {"agree": 0, "disagree": 0, "too_close_to_tell": 1}, "mean_difference": -0.34, "mean_absolute_difference_as_percent_of_the_mean_size": 52.3, "mean_absolute_difference_in_changes_between_members_as_percent_of_their_mean_size": 100.0}, "rev-vdW-DF2 against r²SCAN+rVV10": {"on_each_member's_sign": {"agree": 2, "disagree": 0}, "on_each_pair's_order": {"agree": 0, "disagree": 0, "too_close_to_tell": 1}, "mean_difference": 0.045, "mean_absolute_difference_as_percent_of_the_mean_size": 6.9, "mean_absolute_difference_in_changes_between_members_as_percent_of_their_mean_size": 25.0}, "ωB97M-V against r²SCAN+rVV10": {"on_each_member's_sign": {"agree": 2, "disagree": 0}, "on_each_pair's_order": {"agree": 0, "disagree": 0, "too_close_to_tell": 1}, "mean_difference": -0.08, "mean_absolute_difference_as_percent_of_the_mean_size": 12.3, "mean_absolute_difference_in_changes_between_members_as_percent_of_their_mean_size": 50.0}, "RPBE against r²SCAN+rVV10": {"on_each_member's_sign": {"agree": 0, "disagree": 2}, "on_each_pair's_order": {"agree": 0, "disagree": 0, "too_close_to_tell": 1}, "mean_difference": 0.795, "mean_absolute_difference_as_percent_of_the_mean_size": 122.3, "mean_absolute_difference_in_changes_between_members_as_percent_of_their_mean_size": 25.0}}}]}